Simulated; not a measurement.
{"formula": "Na(CH4ON2)Cl·H2O", "space_group": "C2", "property": "band gap under pressure", "method": {"name": "r²SCAN+rVV10, from cells of slightly less and more volume with the shape and atoms relaxed, at 0 K", "program": "dft", "known_error": "In our tests of r²SCAN on nine mostly stiff crystals without moments, the gap's dE/d ln V was on average 1.0 eV from the measured one and its dE/dP 7 meV per GPa, though a soft crystal's error per GPa can be many times that."}, "notes": ["Its molecules, chains or layers are only weakly bound to one another, so the modulus, and any slope per GPa, is rough.", "The remaining notes are on the crystal's structure and ground state.", "The gap in r²SCAN+rVV10 is typically 20 to 30% too narrow, by our tests."], "structure": {"cell": {"a": 18.275, "b": 5.074, "c": 6.353, "beta": 109.27}, "sites": [["Na", "4c", 0, 0, 0.2379], ["C", "4c", 0.1622, 0.7943, 0.1704], ["O", "2a", 0, 0.3517, 0], ["O", "2b", 0, 0.6836, 0.5], ["O", "4c", 0.0895, 0.8001, 0.0839], ["N", "4c", 0.1976, 0.6233, 0.3338], ["N", "4c", 0.2073, 0.963, 0.105], ["H", "4c", 0.0433, 0.4763, 0.0413], ["H", "4c", 0.0441, 0.563, 0.5461], ["H", "4c", 0.165, 0.4971, 0.389], ["H", "4c", 0.1823, 0.0683, 0.9642], ["H", "4c", 0.2559, 0.6006, 0.3861], ["H", "4c", 0.2343, 0.4527, 0.8289], ["Cl", "4c", 0.117, 0.2161, 0.6066]], "relaxed_in": "r²SCAN+rVV10", "starting_structure": "a measured one from the Crystallography Open Database"}, "values": {"gap_slope_with_pressure_meV_per_GPa": 82.8, "gap_slope_with_log_volume_eV": -1.52, "least_direct_gap_slope_with_log_volume_eV": -3.18, "hydrostatic_bulk_modulus_GPa": 18.3}, "ground_state": {"method": "r²SCAN+rVV10", "program": "dft", "energy_above_hull_meV_per_atom": 20, "band_gap_eV": 5.51, "magnetic_order": "none"}, "notes_on_the_results": {"notes": ["With 2% less and more volume (steps of 0.02 in ln V), and the shape and atoms relaxed, the pressure changes by +0.38 and −0.35 GPa, which is a bulk modulus of 18.3 GPa. Each 1% of volume changes a by 0.30%, b by 0.34% and c by 0.49%, and the angles too.", "The r²SCAN+rVV10 gap changes by +30 meV when squeezed and by −30 meV when stretched, so dE/d ln V is −1.52 eV and dE/dP is 82.8 meV per GPa.", "The least direct gap changes by +64 meV when squeezed and by −63 meV when stretched, so its dE/d ln V is −3.18 eV and its dE/dP is 173.8 meV per GPa.", "The remaining notes are on the crystal's structure and ground state.", "Its volume ends 6% smaller than in the measured structure from which it began. The calculation leaves out thermal and zero-point expansion."]}, "run_times": {"this_property": ["r²SCAN+rVV10 relaxation in a fixed cell, 7 runs (26 atoms, 144 k-points): from 16 s (1 step) to 47 s (7 steps) on 16 vCPUs (AMD EPYC), summing to 3.8 min.", "r²SCAN+rVV10 single point with band energies, 3 runs (26 atoms, 36 k-points, bands at 28 k-points): 8 to 9 s each on 16 vCPUs (AMD EPYC), summing to 26 s.", "Together these used 68 vCPU-minutes."]}}